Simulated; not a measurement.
{"formula": "KCuOsBr6", "space_group": "P312", "property": "relaxed structure and formation energy", "method": {"name": "r²SCAN+rVV10", "program": "dft"}, "notes": ["A learned potential took the relaxation's first steps, and DFT finished it. No distortion of lower symmetry was looked for, except any that an order of spins or orbitals brings, so the crystal may be unstable against one.", "The values with spin–orbit coupling rest on a further run, with no atom moved and the spins started along c. All the others leave it out.", "The hull is built from a list of measured and predicted phases of these elements, in the same method. Most of those were relaxed by a learned potential and then loosely by DFT, which in a few left the potential's cell as it was.", "In our tests the cohesive energies of 22 transition metals missed by 0.4 eV per atom on average, and a compound carries its elements' errors in proportion.", "The formation energy is relative to bcc K, fcc Cu, hcp Os and solid Br₂.", "Our list of phases has no other structure of this formula, so none was compared.", "r²SCAN binds monovalent Cu in halides too weakly against divalent Cu and the metal, by 0.3 to 0.5 eV for each Cu atom in our tests against measurement. So it makes the real CuCl, CuBr and CuI unstable, and halides with less Cu too stable.", "Without a U, r²SCAN+rVV10 can turn an insulating oxide or halide with moments into a metal.", "The magnetic orders were compared without spin–orbit coupling, which is strong on Os, and can change which is lowest.", "r²SCAN+rVV10 can give a metal moments that are too large, or that the real one lacks, and can choose the wrong order."], "caution": "Some of these results are doubtful; see the notes after them.", "structure": {"cell": {"a": 6.591, "c": 7.126}, "sites": [["K", "1a", 0, 0, 0], ["Cu", "1d", "1/3", "2/3", 0.5], ["Os", "1f", "2/3", "1/3", 0.5], ["Br", "6l", 0.3678, 0.0122, 0.6987]], "relaxed_in": "r²SCAN+rVV10", "before_relaxation": {"source": "a calculated one from the Alexandria database", "space_group": "P312", "cell": {"a": 6.747, "c": 7.371}, "sites": [["K", "1a", 0, 0, 0], ["Cu", "1d", "1/3", "2/3", 0.5], ["Os", "1f", "2/3", "1/3", 0.5], ["Br", "6l", 0.3727, 0.0154, 0.6926]]}}, "values": {"formation_energy_eV_per_atom": -0.604, "energy_above_hull_meV_per_atom": 88, "cohesive_energy_eV_per_atom": 3.11, "band_gap_eV": 0.0, "states_at_fermi_level_per_eV_per_atom": 0.3, "unenhanced_sommerfeld_coefficient_mJ_per_K2_per_mol_of_atoms": 0.72, "density_g_per_cm3": 4.78, "volume_Å3_per_atom": 29.79, "magnetic_order": "ferromagnetic", "kind_of_order_is_decided_in_this_method": false, "net_moment_μB_per_formula_unit": 2.0, "formation_energy_with_spin_orbit_eV_per_atom": -0.611, "band_gap_with_spin_orbit_eV": 0.0, "states_at_fermi_level_with_spin_orbit_per_eV_per_atom": 0.35, "dimensions_of_bonding": 3, "is_polar": false, "nearest_neighbours_Å": {"Os–Br": 2.49, "Cu–Br": 2.59, "K–Br": 3.21}, "neighbours": {"K": "6 Br at 3.21 Å [KBr₆ octahedron, angles 80 to 102°]", "Cu": "6 Br at 2.59 Å [CuBr₆ octahedron, angles 81 to 94°]", "Os": "6 Br at 2.49 Å [OsBr₆ octahedron, angles 85 to 93°]", "Br": "1 Os at 2.49 Å, 1 Cu at 2.59 Å (Os–Br–Cu 97°) and 1 K at 3.21 Å"}, "shortest_distances_of_other_pairs_Å": {"Cu–Os": 3.81}, "lowest_mixture_of_other_formulas": [{"formula": "K2OsBr6", "space_group": "I4/mmm", "share_of_atoms": 0.5, "formation_energy_eV_per_atom": -1.044, "structure_is_from": "the Materials Project"}, {"formula": "CuBr2", "space_group": "C2/m", "share_of_atoms": 0.333, "formation_energy_eV_per_atom": -0.422, "structure_is_from": "the Materials Project"}, {"formula": "OsBr4", "space_group": "Cmmm", "share_of_atoms": 0.139, "formation_energy_eV_per_atom": -0.218, "structure_is_by_analogy": true}, {"formula": "Os", "share_of_atoms": 0.028}], "energy_above_that_mixture_meV_per_atom": 88}, "notes_on_the_results": {"notes": ["The states at the Fermi level are averaged over about 0.1 eV. Its bands overlap so little that this average may be what gives it most of them, so they and the Sommerfeld coefficient are only rough.", "Another state ties with parallel spins, which are shown by convention.", "Through its 6 Br, Cu shares edges with 3 Os. Through its 6 Br, Os shares edges with 3 Cu. That count leaves out K.", "The magnetic order is undecided, since the lowest states are too close to rank with confidence.", "The Os ions lie on a symmetry axis and, by a rough count from the net moment, may have their d level partly filled. Uniform strains that split it led to no clearly lower state, but no run started from a Jahn–Teller distortion that alternates from ion to ion. So r²SCAN+rVV10 could have missed a gap that needs such a distortion, or an order of the orbitals or charges.", "Any gap is under 0.05 eV, as the valence and conduction bands touch or nearly do."], "on_the_method": {"known_error": "On compounds with a large volume per atom in our tests, it missed measured formation enthalpies by 0.06 eV per atom and volumes by 1.7% on average. Its competing phases and elements may have used any of our builds. Put on one zero, their energies agreed within 0.13 meV per atom in nine of ten, but about one magnetic run in fifty ended in another state."}}, "run_times": {"relaxation_and_ground_state": ["The learned potential PET-MAD, first guess at the structure, which DFT may not use (9 atoms): 9 s on 4 vCPUs (AMD EPYC).", "r²SCAN+rVV10 single point, 5 runs (9 atoms): from 10 s (5×5×5 k-mesh, light settings) to 30 s (4×4×4 k-mesh, spin-polarised) on 4 vCPUs (Intel Xeon), summing to 98 s.", "r²SCAN+rVV10 single point, 15 runs (spin-polarised): from 7 s (9 atoms, 81 k-points, light settings) to 77 s (18 atoms, 256 k-points) on 16 vCPUs, summing to 6.6 min.", "r²SCAN+rVV10 relaxation, 3 runs (spin-polarised): from 17 s (9 atoms, 192 k-points, 2 steps) to 51 s (18 atoms, 36 k-points, 5 steps) on 16 vCPUs (Intel Xeon), summing to 88 s.", "r²SCAN+rVV10 single point (9 atoms, 5×5×5 k-mesh, spin-polarised, light settings): 47 s on 4 vCPUs (Intel Xeon).", "r²SCAN+rVV10 single point (18 atoms, 75 k-points, spin-polarised, light settings): 21 s on 16 vCPUs (Intel Xeon).", "r²SCAN+rVV10 single point with band energies, 2 runs (9 atoms, 8×8×8 k-mesh, spin-polarised): 41 s (bands at 31 k-points) and 48 s (bands at 116 k-points) on 16 vCPUs.", "r²SCAN+rVV10 single point with density of states (9 atoms, 81 k-points, 648-point k-mesh for the density of states, spin-polarised): 35 s on 16 vCPUs (Intel Xeon).", "r²SCAN+rVV10+SOC single point with density of states (9 atoms, 81 k-points, 648-point k-mesh for the density of states): 72 s on 16 vCPUs (Intel Xeon).", "Together these used 3.3 vCPU-hours."]}}